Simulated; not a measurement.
{"formula": "Rb3K3PbBr8", "space_group": "R-3m", "property": "refractive index and optical absorption", "method": {"name": "r²SCAN with spin–orbit coupling, by independent particles, with the shift that would give HSE06's gap without the coupling, and without excitons, local fields or phonons", "program": "dft", "known_error": "In our tests it missed 15 measured gaps of compounds of Tl, Pb or Bi by 0.4 eV on average, mostly too low, and eight refractive indices were 4% too high."}, "notes": ["Each transition is smeared by 0.1 eV, which limits how well an onset is placed.", "In our tests on five halides of Tl or Pb, HSE06's gap with the coupling was 0.4 to 1.0 eV narrower than the measured one.", "The remaining notes are on the crystal's structure and ground state.", "Without spin–orbit coupling, the gap in r²SCAN+rVV10 of a halide of Tl or Pb is typically about 10% too narrow.", "With spin–orbit coupling a gap in r²SCAN+rVV10 is usually too narrow, so it needn't be nearer the real one than the gap without."], "structure": {"cell": {"a": 9.331, "c": 23.539}, "sites": [["Rb", "9d", 0.5, 0, 0.5], ["K", "9e", 0.5, 0, 0], ["Pb", "3a", 0, 0, 0], ["Br", "6c", 0, 0, 0.2544], ["Br", "18h", 0.1552, 0.8448, 0.0734]], "relaxed_in": "r²SCAN+rVV10", "starting_structure": "a calculated one from the Alexandria database"}, "values": {"refractive_index_at_long_wavelengths": 1.7, "electronic_permittivity": 2.89, "refractive_index_at_589_nm": 1.75, "birefringence_at_long_wavelengths": 0.002, "birefringence_at_589_nm": 0.002, "abbe_number": 20, "onset_of_direct_absorption_at_1_per_μm_eV": 4.2, "onset_above_band_gap_eV": 0.12, "onset_of_direct_absorption_at_10_per_μm_eV": 4.2, "direct_absorption_at_589_nm_per_μm": 0, "efficiency_of_an_ideal_solar_cell_0.5_μm_thick_by_direct_absorption_percent": 0.0}, "ground_state": {"method": "r²SCAN+rVV10", "program": "dft", "energy_above_hull_meV_per_atom": 18, "magnetic_order": "none"}, "notes_on_the_results": {"notes": ["Every transition is moved up by 0.43 eV, which without the coupling would make the least direct gap 4.89 eV, as in HSE06. The coupling narrows r²SCAN's least direct gap by 0.69 eV, to 3.76 eV, which the shift makes 4.20 eV. It narrows r²SCAN's band gap by 0.69 eV, and the same change turns the 4.78 eV in HSE06 into 4.08 eV.", "Up to 11 eV, the mean ε₂, smoothed by 0.1 eV, has peaks of 2.7 at 5.1 eV, 3.2 at 6.5 eV, 3.2 at 9.0 eV and 3.1 at 10.4 eV.", "Without the coupling, by the same functional and shift, absorption would reach 1 per μm at 4.89 eV, which is 0.11 eV above its band gap of 4.78 eV; the index at 589 nm would be 1.73; the Abbe number would be 25.2; a film's efficiency would be 0.0%."]}, "run_times": {"this_property": ["r²SCAN single point, 2 runs (15 atoms): 8 s (16 k-points) and 15 s (4×4×4 k-mesh) on 4 vCPUs (Intel Xeon).", "r²SCAN single point with band energies (15 atoms, 16 k-points, bands at 30 k-points): 22 s on 16 vCPUs (Intel Xeon).", "r²SCAN single point with band energies (15 atoms, 16 k-points, bands at 21 k-points): 23 s on 4 vCPUs (Intel Xeon).", "HSE06 single point (15 atoms, 2×2×2 k-mesh): 5 s on 16 vCPUs (AMD EPYC).", "r²SCAN+SOC single point with band energies (15 atoms, 16 k-points, with a search for the band edges over many further k-points): 24 s on 16 vCPUs (Intel Xeon).", "r²SCAN+SOC single point with independent-particle optics (15 atoms, 50 k-points, 1,350-point k-mesh for the optics, 322 bands): 6.6 min on 16 vCPUs (AMD EPYC).", "r²SCAN single point with independent-particle optics (15 atoms, 50 k-points, 1,350-point k-mesh for the optics, 161 bands): 1.7 min on 16 vCPUs (Intel Xeon).", "r²SCAN single point with independent-particle optics (15 atoms, 3×3×3 k-mesh, 161 bands, k·p interpolation between the k-points): 84 s on 4 vCPUs (Intel Xeon).", "Together these used 2.6 vCPU-hours."]}}